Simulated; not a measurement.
{"formula": "Sc2MgFeC", "space_group": "P4/mmm", "property": "magnetic ground state among collinear orders", "method": {"name": "r²SCAN", "program": "dft", "known_error": "On metals of V to Ni other than oxides and halides in our tests, it told rightly whether a magnet has a net moment or is an antiferromagnet in 82 of 96, made strong magnets' net moments 14% too large on average, and gave moments to 13 of 22 that have no magnetic order. Its competing phases and elements may have used any of our builds. Put on one zero, their energies agreed within 0.13 meV per atom in nine of ten, but about one magnetic run in fifty ended in another state."}, "notes": ["The moments are spins alone, and a site's is that within a sphere whose radius is about 0.4 of its atom's shortest bond.", "r²SCAN puts the magnetic metals Cr, Fe and Co too low in energy beside many of their compounds, so one that has been made can seem unstable, most of all where that element is among its competing phases.", "Plain r²SCAN's moments in the antiferromagnetic metals that we tested were about right where the measured ones are large, but 1 to 2 μB too high where those are about 2 μB or less. Plain r²SCAN also gives moments, small or large, to many metals that have no magnetic order."], "caution": "Some of these results are doubtful; see the notes after them.", "values": {"magnetic_order": "antiferromagnetic", "kind_of_order_is_decided_in_this_method": true, "net_moment_μB_per_formula_unit": 0.0, "site_moments_μB": {"Fe": [1.85, -1.85]}, "list_of_orders": [{"order": "the ground state's order (spins opposed in all of the Fe–Fe pairs at 3.75 Å and all at 4.66 Å)", "energy_meV_per_magnetic_atom": -206}, {"order": "spins opposed in all of the Fe–Fe pairs at 3.75 Å and none at 4.66 Å", "energy_meV_per_magnetic_atom": -200}, {"order": "spins opposed in half of the Fe–Fe pairs at 3.75 Å and all at 4.66 Å", "energy_meV_per_magnetic_atom": -90}, {"order": "spins opposed in none of the Fe–Fe pairs at 3.75 Å and all at 4.66 Å", "energy_meV_per_magnetic_atom": -54}, {"order": "parallel spins (1.1 μB on Fe)", "energy_meV_per_magnetic_atom": 0}]}, "structure": {"cell": {"a": 4.661, "c": 3.748}, "sites": [["Sc", "2e", 0, 0.5, 0.5], ["Mg", "1a", 0, 0, 0], ["Fe", "1c", 0.5, 0.5, 0], ["C", "1d", 0.5, 0.5, 0.5]], "relaxed_in": "r²SCAN", "starting_structure": "a calculated one from the Alexandria database"}, "ground_state": {"method": "r²SCAN", "program": "dft", "energy_above_hull_meV_per_atom": 96}, "notes_on_the_results": {"notes": ["By their coarse meshes of k-points, the list's energies can be several meV off.", "Spins are opposed in all of the Fe–Fe pairs at 3.75 Å and in all at 4.66 Å. The spins form alternating (111) layers, 2.5 Å apart.", "This is the lowest state found from 23 collinear starts. The list's distances and energies, per Fe, are from rougher runs with fewer k-points, on one structure close to the final one. With the two compared states relaxed and with the full k-points, this state lies 175 meV per Fe below the state whose large Fe spins are parallel. The list leaves out further states, from −0.6 up."]}}